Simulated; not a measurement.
{"material": "amorphous Hf₅₅Lu₃₄Al₁₁ oxide", "nominal_atomic_percent": {"Al": 3.96, "Hf": 19.82, "Lu": 12.25, "O": 63.96}, "how_its_cells_were_made": "The learned potential PET-MAD-S 1.6 cooled 6 melts of about 99 atoms (starting temperature 4100 to 4500 K) at 91 to 99 K/ps, with its pressure corrected to DFT's, to 45% of their starting temperature, and then to 300 K in a few ps. VASP, in r²SCAN+rVV10 without spin, then relaxed each glass's atoms and volume at 0 K. Springs kept the hot anions from pairing. So fast a quench leaves more disorder than a real glass has, and the composition may really crystallise or unmix.", "cell": "Number 2 of 6. One cell's values scatter about the glass's.", "atoms_in_the_cell": {"Al": 4, "Hf": 20, "Lu": 12, "O": 64}, "structure": {"method": "A learned potential's quench, last relaxed in r²SCAN+rVV10 by our DFT code.", "cubic_cell_side_angstrom": 11.096, "positions_angstrom": {"Al": [[6.2, 6.48, 9.3], [10.15, 3.14, 10.33], [7.46, 6.44, 3.35], [2.0, 5.25, 10.73]], "Hf": [[7.25, 4.62, 0.12], [6.49, 0.53, 6.01], [4.6, 3.83, 9.12], [1.73, 4.16, 4.18], [6.99, 1.79, 2.85], [0.66, 9.7, 3.7], [2.12, 10.18, 0.76], [5.62, 9.33, 2.84], [9.58, 4.53, 2.24], [4.37, 9.77, 8.7], [10.25, 1.48, 2.98], [10.11, 0.52, 6.4], [3.65, 1.02, 3.52], [9.28, 4.02, 5.26], [4.8, 0.99, 0.4], [1.42, 2.28, 0.97], [0.38, 7.34, 1.53], [3.07, 1.95, 6.98], [3.94, 6.43, 4.03], [8.09, 2.94, 8.09]], "Lu": [[3.35, 9.73, 5.73], [9.91, 6.0, 9.49], [3.6, 6.61, 7.79], [4.13, 7.41, 0.17], [7.92, 8.06, 0.74], [1.15, 0.55, 9.05], [4.49, 4.21, 1.72], [0.82, 3.93, 7.79], [10.21, 9.1, 9.46], [7.53, 0.36, 10.02], [0.49, 6.96, 6.3], [5.71, 4.36, 5.79]], "O": [[2.65, 0.97, 0.04], [8.32, 10.95, 5.83], [4.04, 0.92, 5.49], [7.28, 8.18, 3.04], [0.53, 4.78, 9.98], [1.93, 6.88, 0.27], [8.88, 5.58, 4.0], [6.8, 3.68, 9.47], [2.19, 3.44, 5.91], [5.18, 7.88, 9.18], [1.13, 8.87, 5.41], [8.88, 1.97, 9.86], [9.4, 2.34, 6.48], [2.41, 4.03, 0.86], [8.6, 0.57, 2.65], [7.82, 6.54, 9.95], [2.16, 2.31, 2.99], [10.9, 3.37, 3.93], [3.39, 9.37, 10.53], [4.87, 2.07, 2.29], [7.16, 1.18, 7.85], [10.44, 8.44, 2.85], [2.74, 3.04, 8.67], [4.16, 6.36, 2.02], [5.97, 11.07, 3.78], [2.45, 10.63, 3.98], [5.38, 0.11, 9.78], [10.84, 0.27, 4.54], [5.53, 5.43, 8.09], [10.39, 7.48, 8.07], [0.16, 5.5, 2.2], [4.88, 2.91, 7.27], [5.34, 10.15, 6.88], [0.73, 10.01, 10.46], [4.25, 5.97, 5.94], [10.55, 2.79, 1.35], [6.72, 0.86, 0.87], [3.11, 8.61, 7.52], [1.91, 6.16, 4.4], [0.65, 0.36, 1.9], [1.78, 8.77, 2.13], [8.02, 6.0, 1.67], [3.74, 4.31, 3.74], [6.05, 5.73, 4.05], [10.45, 10.71, 8.13], [6.47, 2.3, 4.86], [0.88, 1.61, 7.17], [10.78, 4.96, 6.1], [8.66, 2.98, 3.4], [0.51, 2.18, 10.21], [4.71, 2.91, 10.9], [3.02, 0.14, 8.01], [9.26, 4.46, 0.12], [6.77, 3.61, 1.7], [8.37, 9.59, 10.38], [3.42, 5.46, 9.71], [7.72, 4.33, 6.57], [10.13, 7.5, 0.04], [4.04, 10.72, 1.88], [1.68, 5.88, 7.55], [5.81, 8.66, 0.93], [9.79, 3.96, 8.64], [5.62, 5.73, 10.91], [4.38, 8.49, 4.16]]}}, "density": {"method": "The volume that VASP's r²SCAN+rVV10 gave after the learned potential's quench.", "known_error": "It was 4% from the measured density (root mean square) in 45 oxide glasses and dense films.", "g_per_cm3": 8.27}, "thermal_conductivity": {"method": "Calculated by the harmonic theory of Allen and Feldman, in r²SCAN+rVV10 without spin, by our plane-wave PAW DFT code. That relaxed the cell's atoms again at its volume, to 0.003 eV/Å, and found its force constants by perturbation theory, at 500 eV and Γ. They were interpolated to 4×4×4 wavevectors, with the long-ranged forces of the Born charges. A mode's diffusivity sums its couplings to the others by the heat flux, and we gave that sum's delta function a Gaussian's standard deviation of 1.1 meV, which is four spacings of the lower half of the modes. The modes have Bose–Einstein statistics, and the structure is frozen at every temperature. Anharmonicity, the long free paths of sound waves, any electrons' heat and a film's interfaces are left out.", "known_error": "It usually reads low, and it failed its check on films. For about 55 bulk oxide glasses at room temperature, it gave a median 0.8 of the measured value, and 0.65 to 1.1 for eight in ten. About a quarter of those were measured as diffusivities, which we multiplied by our own heat capacities. For 19 oxide and nitride films the median was 0.8 too, but that range was 0.5 to 1.6, and it predicted the changes between one laboratory's films no better than assuming none. In–Zn and In–Ga–Zn oxides read 0.45 to 0.75, and no oxide of Hf or Zr could be checked. Other temperatures are nearly unchecked, and the cold values can be much lower still, as Si₃N₄'s was at 100 K.", "at_300_k_w_per_m_k": 0.721, "along_x_y_and_z_at_300_k_w_per_m_k": [0.747, 0.681, 0.736], "by_temperature_w_per_m_k": {"100 K": 0.374, "150 K": 0.503, "200 K": 0.6, "250 K": 0.67, "300 K": 0.721, "400 K": 0.786, "500 K": 0.822, "600 K": 0.843}}, "dielectric_response": {"method": "Perturbation theory in r²SCAN+rVV10 by our DFT code, on a shifted 2×2×2 mesh, with the ions' part from the harmonic modes at Γ. One soft mode can dominate that part in a cell.", "known_error": "These weren't themselves checked against measurements. In 356 oxide cells both constants were a median 2% above those of a method in VASP, whose static constant erred by about 25% against measured oxides. That one was 1.6 to 1.8 times too high for five of nine films with much La or Zr, and only 0.4 to 0.6 of the four highest measured constants, those of Nb₂O₅, SrTa₂O₆, LaLuO₃ and a bismuth borate.", "electronic_dielectric_constant": 3.81, "static_dielectric_constant": 15.7, "mean_born_charges_e": {"Al": 2.87, "Hf": 4.75, "Lu": 3.65, "O": -2.35}}, "run_times": ["r²SCAN+rVV10 relaxation, perturbation theory with a field and Allen–Feldman sums in our DFT code (100 atoms): 873 s on 16 vCPUs (AMD EPYC)."]}